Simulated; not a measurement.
{"formula": "Bi2SnTe4", "space_group": "R-3m", "property": "orbital make-up of the electronic states", "method": {"name": "r²SCAN+rVV10, with Löwdin's projections of the states", "program": "our DFT code", "known_error": "In our tests on 61 crystals, our DFT code and VASP agreed within 0.05 eV on a centre and 1 point on a share nine times in ten, but another choice of orbitals often changes a share by 10 to 60% of itself, and typically moves a centre by 0.1 eV, or by 0.3 for an early metal's d and 0.7 for a metal's p."}, "notes": ["Our DFT code projects the states on free atoms' orbitals, made orthogonal by Löwdin's method, and our own script averages over energy, so counts and shares are approximate.", "A shell's centre is the mean energy of the middle 80% of its filled states, over all its element's atoms, and its marks are the means around their 10% and 90% points. Its count includes its share of the bonds, so a formally empty shell has one too.", "Energies are from the valence-band top, and states are counted down to −17 eV. A shell may have gaps between its marks, so its centre is a mean and needn't be a level. Weight in a distant band can pull a mark far out, and the centre too.", "The shares of the highest filled and the lowest empty state are means over any states that are degenerate with them. Those within 0.3 eV can differ, since a flatter band nearby can outweigh that state.", "The rest of the states lies in shells that aren't named, such as most elements' outer s, or in no orbital, as between the atoms.", "These states are calculated without spin–orbit coupling, which would split Bi 6p, Sn 5p and Te 5p, and could mix or swap the make-up of the band edges.", "The remaining notes are on the crystal's structure and ground state.", "Without spin–orbit coupling, the gap in r²SCAN+rVV10 of a compound of Pb, Bi or Po can be far wider than the real one, as it is in PbTe and Bi₂Te₃.", "With spin–orbit coupling a gap in r²SCAN+rVV10 is usually too narrow, so it needn't be nearer the real one than the gap without."], "caution": "The crystal's structure or ground state is in some doubt; see the notes after the results.", "structure": {"cell": {"a": 4.416, "c": 42.382}, "sites": [["Bi", "6c", 0, 0, 0.4253], ["Sn", "3a", 0, 0, 0], ["Te", "6c", 0, 0, 0.132], ["Te", "6c", 0, 0, 0.2897]], "relaxed_in": "r²SCAN+rVV10", "starting_structure": "a calculated one from the Materials Project"}, "values": {"filled_shells": {"Bi 6s": {"electrons_per_atom": 2.0, "centre_eV": -11.0, "lower_mark_eV": -13.0, "upper_mark_eV": -5.1}, "Bi 6p": {"electrons_per_atom": 2.6, "centre_eV": null, "lower_mark_eV": null, "upper_mark_eV": -1.7}, "Sn 5s": {"electrons_per_atom": 1.9, "centre_eV": -6.0, "lower_mark_eV": -9.3, "upper_mark_eV": -0.5}, "Sn 5p": {"electrons_per_atom": 1.9, "centre_eV": null, "lower_mark_eV": null, "upper_mark_eV": -1.6}, "Te 5s": {"electrons_per_atom": 1.8, "centre_eV": -10.99, "lower_mark_eV": -12.5, "upper_mark_eV": -7.5}, "Te 5p": {"electrons_per_atom": 4.3, "centre_eV": -2.49, "lower_mark_eV": -5.3, "upper_mark_eV": -0.8}}, "shares_within_0.3_eV_of_the_valence_band_top_percent": {"Te 5p": 72, "Sn 5s": 15, "Bi 6p": 6, "Bi 6s": 3, "Te 5s": 1, "Sn 5p": 1, "the rest": 2}, "shares_within_0.3_eV_of_the_conduction_band_bottom_percent": {"Bi 6p": 50, "Sn 5p": 21, "Te 5p": 15, "Te 5s": 10, "Bi 6s": 1, "the rest": 4}, "shares_of_the_highest_filled_state_percent": {"Te 5p": 78, "Sn 5s": 14, "Bi 6s": 3, "Bi 6p": 1, "Te 5s": 1, "the rest": 2}, "shares_of_the_lowest_empty_state_percent": {"Bi 6p": 46, "Sn 5p": 24, "Te 5s": 22, "Te 5p": 5, "the rest": 4}}, "ground_state": {"method": "r²SCAN+rVV10", "program": "our DFT code", "energy_above_hull_meV_per_atom": 0, "magnetic_order": "none"}, "notes_on_the_results": {"notes": ["Part of Bi 6p lies far down, among the s bands, which pull its lower mark down to −9.0 eV, and can pull its centre too, which comes out at −3.65 eV, so neither is given as a value.", "Part of Sn 5p lies far down, among the s bands, which pull its lower mark down to −10.8 eV, and can pull its centre too, which comes out at −3.79 eV, so neither is given as a value.", "The remaining notes are on the crystal's structure and ground state.", "Learned potentials relaxed some other structures of this formula and put them higher, and DFT didn't calculate them, so one may still be lower."]}, "run_times": {"this_property": ["Our DFT code, r²SCAN+rVV10 single point with density of states (7 atoms, 8×8×8 k-mesh, 15×15×15 k-mesh for the density of states): 26 s on 16 vCPUs (AMD EPYC)."]}}